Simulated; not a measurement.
{"formula": "Ba2Br3Cl", "space_group": "P-4m2", "property": "relaxed structure and formation energy", "method": {"name": "r²SCAN+rVV10", "program": "dft"}, "notes": ["A learned potential took the relaxation's first steps, and DFT finished it. No distortion of lower symmetry was looked for, except any that an order of spins or orbitals brings, so the crystal may be unstable against one.", "The hull is built from a list of measured and predicted phases of these elements, in the same method. Most of those were relaxed by a learned potential and then loosely by DFT, which in a few left the potential's cell as it was.", "A label such as Br1 counts that element's sites, in the structure's order.", "The formation energy is relative to bcc Ba, solid Br₂ and Cl₂ molecules.", "Our list of phases has no other structure of this formula, so none was compared.", "The gap of a halide in r²SCAN+rVV10 is typically 25 to 35% too narrow, by our tests."], "structure": {"cell": {"a": 5.357, "c": 7.577}, "sites": [["Ba", "2g", 0, 0.5, 0.2562], ["Br", "1a", 0, 0, 0], ["Br", "1b", 0.5, 0.5, 0], ["Br", "1c", 0.5, 0.5, 0.5], ["Cl", "1d", 0, 0, 0.5]], "relaxed_in": "r²SCAN+rVV10", "before_relaxation": {"source": "a calculated one from the Open Quantum Materials Database", "space_group": "P-4m2", "cell": {"a": 5.437, "c": 7.711}, "sites": [["Ba", "2g", 0, 0.5, 0.2565], ["Br", "1a", 0, 0, 0], ["Br", "1b", 0.5, 0.5, 0], ["Br", "1c", 0.5, 0.5, 0.5], ["Cl", "1d", 0, 0, 0.5]]}}, "values": {"formation_energy_eV_per_atom": -2.644, "energy_above_hull_meV_per_atom": 49, "cohesive_energy_eV_per_atom": 4.35, "band_gap_eV": 5.19, "gap_is_direct": true, "least_direct_gap_eV": 5.19, "density_g_per_cm3": 4.2, "volume_Å3_per_atom": 36.24, "magnetic_order": "none", "dimensions_of_bonding": 3, "is_polar": false, "nearest_neighbours_Å": {"Ba–Br": 3.25, "Ba–Cl": 3.25}, "neighbours": {"Ba": "6 Br (2 at 3.25 and 4 at 3.31 Å) and 2 Cl at 3.25 Å [BaBr₆Cl₂ cube]", "Br1": "4 Ba at 3.31 Å", "Br2": "4 Ba at 3.31 Å", "Br3": "4 Ba at 3.25 Å", "Cl": "4 Ba at 3.25 Å"}, "lowest_mixture_of_other_formulas": [{"formula": "BaBr2", "space_group": "Pnma", "share_of_atoms": 0.5, "formation_energy_eV_per_atom": -2.556, "structure_is_from": "the Materials Project"}, {"formula": "BaBrCl", "space_group": "Pnma", "share_of_atoms": 0.5, "formation_energy_eV_per_atom": -2.83, "structure_is_from": "the Materials Project"}], "energy_above_that_mixture_meV_per_atom": 49}, "notes_on_the_results": {"notes": ["Through its 6 Br and 2 Cl, Ba shares edges with 12 Ba.", "The relaxed crystal is itself among the listed phases, one from OQMD.", "No moments survive from a start with parallel spins.", "The band gap is direct, at M. The conduction bands are as low at Γ, to within 0.01 eV."], "on_the_method": {"known_error": "On compounds with a large volume per atom in our tests, it missed measured formation enthalpies by 0.06 eV per atom and volumes by 1.7% on average. Its competing phases and elements may have used any of our builds. Put on one zero, their energies agreed within 0.13 meV per atom in nine of ten, but about one magnetic run in fifty ended in another state."}}, "run_times": {"relaxation_and_ground_state": ["The learned potential PET-MAD, first guess at the structure, which DFT may not use (6 atoms): 17 s on 4 vCPUs (AMD EPYC).", "r²SCAN+rVV10 single point (6 atoms, 36 k-points, spin-polarised): 12 s on 4 vCPUs (Intel Xeon).", "r²SCAN+rVV10 relaxation (6 atoms, 36 k-points, 6 steps): 16 s on 4 vCPUs (Intel Xeon).", "r²SCAN+rVV10 relaxation (6 atoms, 245 k-points, 2 steps): 7 s on 16 vCPUs (Intel Xeon).", "r²SCAN+rVV10 single point with band energies, 2 runs (6 atoms, 36 k-points): 12 s (bands at 6 k-points) and 15 s (bands at 40 k-points) on 4 vCPUs (Intel Xeon).", "Together these used 6.7 vCPU-minutes."]}}